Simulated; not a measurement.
{"film": "amorphous InGaZnO₄", "defect": "one H in an oxygen vacancy", "series": "Single H atoms in oxygen vacancies in amorphous InGaZnO₄, from site to site", "method": "Plane-wave PAW DFT in our DFT code, at the one k-point (¼, ¼, ¼) and at the film's own fixed lattice. r²SCAN found the structures, with the middle of a smooth cutoff at 330 eV in the searches and then at 540 eV. HSE06, DD-PBE0 and HISS are single points at those structures, at 510 eV. DD-PBE0 has 1/ε∞ = 0.276 of exact exchange, by the film's calculated ε∞, and HISS is a double range-separated hybrid. An even number of electrons was relaxed without spin, and then tested for a lower magnetic state in r²SCAN, but in the hybrids only at saddles with a narrow gap. \"HSE06, relaxed\" is no single point, but has each structure converged again in HSE06. At each charge DFT relaxed starting structures about the site, and for a full shell that stayed there a learned potential proposed more. The lowest form at the site was taken, which needn't be the lowest in the cell. Where hops were searched, it then settled, step by step, into any lower minimum that it reaches with its electrons kept, either over less than 0.2 eV or, if that minimum is no hop away, by a way no higher than its lowest hop. Values are for the settled form unless they say otherwise. Only forms with the H on metal were searched, and a hydroxyl beside trapped electrons may lie lower. Further electrons count as the defect's if a metal within 4.2 Å of the H has a good share of them, so their trap may be a new bond beside it. Some starts at −1 moved metals or an O by 1 to 3 Å to make room for one, and how fast such a form arises is unknown. The learned potential followed up only the first round of those starts, and only where that gave a new or lower form. A formation energy has the Fermi level at the conduction edge, counts O from ½O₂ and H from ½H₂ at rest, and has Kumagai and Oba's correction for a charge's images. A level (q/q′) is the Fermi level at which those charges tie. Levels are counted from the same method's conduction edge in the perfect cell, with its atoms at rest, so a negative one is in the gap and a positive one in the band. That edge is at Γ, from a 2×2×2 mesh. Electrons that spread over more than a quarter of the atoms are the band's, and give no value. Atoms' shares and charges, lengths and harmonic wavenumbers are r²SCAN's. A free energy adds the ideal gas and three modes for each atom that comes or goes, and no other change in the film's vibrations or edges. To see whether the glass itself had relaxed, each full shell's form was undone, with any missing O put back in the best of up to 25 holes. A form one hop away wasn't, and may include such a gain. It's the end of one of the lowest few hops, and others may end lower. In, Ga and Zn count as bonded to O within 2.65, 2.35 and 2.5 Å, and to H within 2.45, 2.2 and 2.25. A bond to O is broken or made if it passes that by 0.15 Å on both sides. Coordinates are in Å from the O, the vacant site, the H or the middle of two H.", "film's_making": "The film is modelled by 8 cubic, periodic and stoichiometric cells of 168 atoms, with no surface and no hydrogen of their own. A learned potential cooled each from a melt, at 10 K/ps from 1,900 to 700 K, at no pressure. r²SCAN relaxed the cells to zero pressure, though a cube keeps a shear stress of about 1 GPa, and aged them: it put a vacancy (neutral, and +2) or a proton at each O, or a hydride beside each metal atom, relaxed, undid that and relaxed again, and kept any form that was over 0.04 eV lower with no O–O or metal–metal bond. A wider search can still find lower ones. A sputtered or ALD film isn't made so, and its structure may differ.", "known_errors": "At 34 sites r²SCAN's search was repeated with twice the effort and another seed. Of their 60 forms, 49 kept their energy within 0.05 eV. Seven came out lower, by up to 0.4 eV (about 30% of r²SCAN's gap), and four higher, by up to 0.75. Forms in five compositions were relaxed again in cells eight times as large, in r²SCAN at the lower cutoff and with no new search. Some bare vacancies then gave their electrons to the band, and fell by 0.4 to 1.5 eV (30% of r²SCAN's gap or more), so the small cell can hold forms that a film wouldn't. They were all three neutral ones whose filled level lay within 0.3 eV of the conduction edge, three of 13 from there to 0.7, and seven of nine at +1 within 0.6, but none of 13 deeper forms. With electrons kept at the defect, 39 levels moved by 0.05 eV (root mean square; 4% of that gap), and 81 formation energies by 0.06, but 20 others, in which more than five atoms move over 0.5 Å, by 0.18 (15%). At the same structures, 16 r²SCAN levels differed in VASP by 0.04 eV, and 40 formation energies by 0.07 (root mean squares; 3 and 5% of the gap). From each method's conduction edge, 29 levels lay on average 0.57 eV higher in r²SCAN than in the RPA with G₀W₀'s edge, and 0.40 higher in HSE06 (19 and 14% of G₀W₀'s gap). DD-PBE0's and HISS's differed from the RPA's by 2 and 5% of it (root mean squares), though their gaps are 17% wider. Those tests were made before starts that rearrange the film were added at −1. With about twice the starts, that form's energy then stayed within 0.05 eV at 11 of 16 sites, fell at two, by up to 0.7 eV (about half of r²SCAN's gap), and rose at three, by up to 0.5. In cells eight times as large, 20 forms with two electrons trapped beside one H were relaxed again too. Five of the nine whose filled level lay over r²SCAN's conduction edge or within 0.3 eV of it gave them to the band, but none of 11 deeper ones. With their electrons kept, their levels moved by 0.05 eV (root mean square; 3% of r²SCAN's gap). ", "lab_check": "We found no measured thermodynamic level or formation energy of this defect in an amorphous film, so those and their trends with composition are unchecked. In crystalline ZnO, r²SCAN makes H on an O site a shallow donor, as is observed. Five of hydrogen's harmonic wavenumbers in crystalline ZnO and In₂O₃ were 5.3% from measured ones in r²SCAN (root mean square, with the stretches' anharmonicity taken out), which just misses our bar of 5%. This defect's two were 8% low and 5% high. HSE06's gap of amorphous InGaZnO₄ is 21% under measured ones, and DD-PBE0's and HISS's are 8 to 9% over.", "cell": {"atoms": "In24 Ga24 Zn24 O96", "side_Å": 12.85, "film's_density_g/cm³": 5.84}, "site": "cell 7, site 140 (In2Ga), an O that was chosen at random, apart from its cell's others", "that_O_in_the_perfect_film": {"its_metals_(and_how_many_O_each_has)": "Ga at 1.82 Å (4 O), In at 2.10 Å (4 O), In at 2.11 Å (6 O)", "Bader_charge_e": -1.29, "electron's_potential_energy_over_the_mean_at_O_eV": 0.31, "atoms_within_3.5_Å_xyz": "O 0.00 0.00 0.00; Ga 1.67 -0.50 0.54; In -0.77 1.47 -1.29; In -1.28 -1.18 1.19; O 1.02 -1.90 1.67; O -2.08 2.13 0.19; O -1.85 -2.29 -0.55; O 2.85 -0.96 -0.80; O 2.70 0.64 1.54; O 1.31 2.86 0.66; O 0.94 2.35 -2.02; O -1.34 0.38 -2.95; O -1.05 -0.43 3.12"}, "cell's_gap_eV": {"r²SCAN": 1.25, "HSE06": 2.35, "DD-PBE0": 3.3, "HISS": 3.25, "HSE06, relaxed": 2.42}, "calculated_static_permittivity_in_the_correction": 13.1, "charges": [{"charge": "+1", "starting_structures": "26", "hydrogen_is": "H on metal", "hydrogen": [{"nearest_O_Å": 2.58, "its_metals": "Ga at 1.62 Å (3 O), In at 2.21 Å (5 O)", "Bader_charge_e": -0.42}], "from_the_chosen_site_Å": 0.2, "film's_change": {"furthest_move": "In by 0.93 Å", "move_over_0.5_Å": "1 In", "bonds_made": "2 In–O"}, "atoms_within_3.5_Å_xyz": "H 0.00 0.00 0.00; Ga 1.48 -0.51 0.42; In -1.43 -1.26 1.10; O 0.79 -1.94 1.50; O 2.54 0.58 1.42; O 2.66 -0.99 -0.91; O -1.93 -2.26 -0.68; O -2.20 2.12 0.00; O 1.18 2.80 0.54; In -1.33 2.14 -1.91; O 0.73 2.25 -2.17; O -1.19 -0.44 2.96; O -1.57 0.44 -3.08", "H's_wavenumbers_cm⁻¹": [1650, 831, 594], "formation_energy_eV": {"r²SCAN": 2.76, "HSE06": 2.84, "DD-PBE0": 3.27, "HISS": 3.49, "HSE06, relaxed": 2.89}, "of_which_the_images'_correction_in_r²SCAN_eV": 0.11, "to_add_for_a_free_energy_eV": {"for its H, against 0.05 bar of H₂": {"100 °C": 0.3, "250 °C": 0.42}, "note": "Those two gases can't be in equilibrium together. In H₂, water sets a far lower potential for O, which wasn't calculated."}}, {"charge": "0", "starting_structures": "10, of which 7 gave electrons to the conduction band and 1 trapped their charge elsewhere in the film", "hydrogen_is": "H on metal", "hydrogen": [{"nearest_O_Å": 2.706, "its_metals": "In at 1.74 Å (5 O)", "Bader_charge_e": -0.37}], "trapped_electrons": {"of_the_highest_filled_level": "Ga with 3 O has 28% (and gains 0.53 e), In with 5 O has 12% (and gains 0.24 e)", "closest_of_those_metals": "Ga–In at 3.35 Å, against 3.81 in the perfect film"}, "from_the_chosen_site_Å": 0.45, "film's_change": {"furthest_move": "O by 2.93 Å", "move_over_0.5_Å": "3 O, 1 Ga, 1 In and 2 Zn", "bonds_broken": "3 In–O, 1 Ga–O and 2 Zn–O", "bonds_made": "3 In–O, 1 Ga–O and 3 Zn–O"}, "trapped_electrons'_Kohn–Sham_level_eV": {"r²SCAN": -0.89, "HSE06": -1.51, "DD-PBE0": -2.38, "HISS": -2.15, "HSE06, relaxed": -1.4}, "formation_energy_eV": {"r²SCAN": 5.31, "HSE06": 5.26, "DD-PBE0": 5.3, "HISS": 5.7, "HSE06, relaxed": 5.25}}, {"charge": "−1", "starting_structures": "111, of which 67 gave electrons to the conduction band, 6 trapped their charge elsewhere in the film and 1 went to another place or bonding", "hydrogen_is": "H on metal", "hydrogen": [{"nearest_O_Å": 2.639, "its_metals": "In at 1.75 Å (5 O)", "Bader_charge_e": -0.39}], "trapped_electrons": {"in_a_bond_whose_level_is_mixed_with_r²SCAN's_highest_valence_state,_or_lies_under_it": "In with 4 O (and gains 0.67 e), Ga with 3 O (and gains 0.59 e)", "closest_of_those_metals": "In–Ga at 2.63 Å, against 3.81 in the perfect film"}, "from_the_chosen_site_Å": 0.53, "film's_change": {"furthest_move": "O by 2.97 Å", "move_over_0.5_Å": "3 O, 1 Ga, 2 In and 2 Zn", "bonds_broken": "5 In–O, 1 Ga–O and 2 Zn–O", "bonds_made": "2 In–O, 1 Ga–O and 3 Zn–O"}, "atoms_within_3.5_Å_xyz": "H 0.00 0.00 0.00; In -0.56 -1.25 1.09; O -1.55 2.12 0.22; In -0.65 1.98 -1.66; O -1.33 -2.49 -0.67; O 1.50 -2.15 1.42; O -0.84 0.40 -2.97; Ga -2.99 0.94 0.26; O -0.40 -0.64 3.13; O -2.85 -0.50 1.43; O -3.06 -0.01 -1.34; O 1.37 2.43 -1.93; O 1.99 2.66 0.81; Ga 3.01 -1.08 1.26", "H's_wavenumbers_cm⁻¹": [1626, 588, 547], "trapped_electrons'_Kohn–Sham_level_eV": {"HSE06": -1.92, "DD-PBE0": -2.81, "HISS": -2.59, "HSE06, relaxed": -1.99}, "formation_energy_eV": {"r²SCAN": 4.56, "HSE06": 4.19, "DD-PBE0": 3.81, "HISS": 4.18, "HSE06, relaxed": 4.15}, "of_which_the_images'_correction_in_r²SCAN_eV": 0.02, "to_add_for_a_free_energy_eV": {"note": "Those two gases can't be in equilibrium together. In H₂, water sets a far lower potential for O, which wasn't calculated."}}], "level_(+1/−1)_from_the_conduction_edge_eV": {"r²SCAN": 0.9, "HSE06": 0.67, "DD-PBE0": 0.27, "HISS": 0.35, "HSE06, relaxed": 0.63}, "stable_charge_at_the_conduction_edge,_before_any_hop": {"r²SCAN": "+1", "HSE06": "+1", "DD-PBE0": "+1", "HISS": "+1", "HSE06, relaxed": "+1"}, "those_methods_agree_on_it": true, "formation_energy_of_this_site's_vacancy_with_no_H,_before_any_settling_elsewhere,_by_charge_eV": {"+2": {"r²SCAN": 3.46, "HSE06": 3.79, "DD-PBE0": 4.64, "HISS": 4.94, "HSE06, relaxed": 3.88}, "0": {"r²SCAN": 3.72, "HSE06": 3.52, "DD-PBE0": 3.58, "HISS": 3.92, "HSE06, relaxed": 3.53}}, "energy_of_filling_it_from_H₂,_for_each_H,_with_electrons_at_the_conduction_edge_eV": {"from charge 0 to +1": {"r²SCAN": -0.96, "HSE06": -0.68, "DD-PBE0": -0.31, "HISS": -0.43, "HSE06, relaxed": -0.64}, "from charge +2 to +1": {"r²SCAN": -0.7, "HSE06": -0.95, "DD-PBE0": -1.38, "HISS": -1.45, "HSE06, relaxed": -0.99}}, "notes": ["At charge −1, a start whose charge was trapped further off, and so doesn't count as this defect's, lay 0.8 eV lower in the search."], "note_on_the_runs": "A run of rough relaxations has up to four, with the time of all and the steps of the longest.", "run_times": ["rough r²SCAN relaxations of a search, in our DFT code, 13 runs (168 atoms): 43 to 304 s each on 8 vCPUs (AMD EPYC).", "relaxations with a learned potential, and not DFT, 2 runs (168 atoms): 6 to 11 s each on one shared H100.", "rough r²SCAN relaxations of a search, in our DFT code, 57 runs (168 atoms): 200 to 1,966 s each on 4 vCPUs (AMD EPYC, AMD EPYC 9755, Intel Xeon).", "r²SCAN relaxation and single point, in our DFT code, 4 runs (168 atoms): 226 to 620 s each on 8 vCPUs (AMD EPYC, AMD EPYC 9755, Intel Xeon).", "single points in HSE06, DD-PBE0, HISS, with the search for lower states, in our DFT code, 3 runs (168 atoms): 41 to 108 s each on one H100.", "HSE06 relaxation and single point, in our DFT code, 3 runs (168 atoms): 25 to 47 s each on one H100.", "single points in HSE06, DD-PBE0, HISS, with the search for lower states, in our DFT code, 2 runs (168 atoms): 38 to 48 s each on one H200.", "HSE06 relaxation and single point, in our DFT code, 2 runs (168 atoms): 20 to 26 s each on one H200.", "r²SCAN force constants by finite differences, in our DFT code, 3 runs (168 atoms): 202 to 333 s each on 8 vCPUs (AMD EPYC, AMD EPYC 9755).", "the molecule O₂ in each method, in our DFT code (2 atoms): 231 s on 8 vCPUs (AMD EPYC).", "the molecule H₂ in each method, in our DFT code (2 atoms): 114 s on 8 vCPUs (AMD EPYC).", "r²SCAN relaxation and single point, in our DFT code (168 atoms): 13 s on one H200.", "single points in r²SCAN, HSE06, DD-PBE0, HISS, with the search for lower states, in our DFT code (168 atoms): 134 s on one H200.", "single points in HSE06, with the search for lower states, in our DFT code (168 atoms): 43 s on one H200."]}